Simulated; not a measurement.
{"series": "S in place of Te at the dislocations of CdTe", "what_changes": "the dislocation", "about": "These values are gathered from the members' own records, and the series may have further members that aren't given here. A pair of members is compared in the methods that have both. The methods disagree on it if two put it in opposite orders, each by more than any stated margin, and it's otherwise too close to tell if one is within that margin. Signs are counted likewise. A percentage is null where the mean size is within the margin. Agreement between methods doesn't show that they're right.", "quantities": [{"quantity": "the binding energy at the best place found, with the Fermi level at mid-gap unless a note says otherwise, in eV (positive for attraction)", "methods_and_checks": ["Plane-wave PAW DFT, on periodic arrays of dislocations 1 to 4 nm apart. r²SCAN relaxed the structures, and the other methods are single points. This kind of calculation missed its small check against measurements. In Si, r²SCAN binds neutral O 44% and neutral B 90% more strongly than measured, and neutral Au 53% more weakly, though measurements average over sites. A weaker check of sites, mostly against images of nitride alloys, passed with 9 of 10: in eight cases in GaN, AlN and diamond (four from one experiment) r²SCAN puts the solute on the observed side of the core, as its size alone would, and in GaN it picks the dislocation that gathers more Al, but not the one that gathers more Mg. Binding energies in other hosts, and the charge levels, are unchecked."], "members": [{"member": "30° Shockley partial (Cd core)", "r²SCAN": 0.13, "HSE06": 0.14, "dielectric-dependent r²SCAN hybrid": 0.14}, {"member": "30° Shockley partial (Te core)", "note": "Its Fermi level is 57% of the way up the gap.", "r²SCAN": 0.13, "HSE06": 0.16, "dielectric-dependent r²SCAN hybrid": 0.16}, {"member": "Frank partial of interstitial type (Cd core)", "note": "Its Fermi level is 65% of the way up the gap.", "r²SCAN": 0.37, "HSE06": 0.37, "dielectric-dependent r²SCAN hybrid": 0.38}, {"member": "Frank partial of interstitial type (Te core)", "r²SCAN": 0.33, "HSE06": 0.33, "dielectric-dependent r²SCAN hybrid": 0.34}, {"member": "perfect screw dislocation (shuffle set)", "note": "Its record lists doubts.", "r²SCAN": 0.0, "HSE06": 0.0, "dielectric-dependent r²SCAN hybrid": 0.01}], "agreement": {"margin": 0.03, "all methods": {"on_each_member's_sign": {"agree": 4, "disagree": 0, "too_close_to_tell": 1}, "on_each_pair's_order": {"agree": 9, "disagree": 0, "too_close_to_tell": 1}}, "HSE06 against r²SCAN": {"on_each_member's_sign": {"agree": 4, "disagree": 0, "too_close_to_tell": 1}, "on_each_pair's_order": {"agree": 9, "disagree": 0, "too_close_to_tell": 1}, "mean_difference": 0.008, "mean_absolute_difference_as_percent_of_the_mean_size": 4.2, "mean_absolute_difference_in_changes_between_members_as_percent_of_their_mean_size": 7.4}, "dielectric-dependent r²SCAN hybrid against r²SCAN": {"on_each_member's_sign": {"agree": 4, "disagree": 0, "too_close_to_tell": 1}, "on_each_pair's_order": {"agree": 9, "disagree": 0, "too_close_to_tell": 1}, "mean_difference": 0.014, "mean_absolute_difference_as_percent_of_the_mean_size": 7.3, "mean_absolute_difference_in_changes_between_members_as_percent_of_their_mean_size": 4.3}}}]}